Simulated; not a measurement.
{"formula": "CuF", "space_group": "F-43m", "property": "relaxed structure and ground state", "method": {"name": "vdW-DF3-opt2", "program": "VASP 6.6.1", "in_general": "The crystal is relaxed with density functional theory in VASP, a plane-wave PAW code, using vdW-DF3-opt2, a nonlocal van der Waals functional, with spin. DFT starts from a learned potential's guess (PET-MAD or PET-OMat) where that lies near the starting structure, and from the starting structure too where the guess goes far. A few collinear magnetic orders are tried wherever a moment survives, and the relaxation keeps the starting symmetry unless such an order lowers it. All this is at 0 K, for perfectly ordered crystals, without zero-point energy, spin–orbit coupling or a Hubbard U. VASP gives the energies, forces and stresses, and our own optimiser moves the atoms and the cell, with the stress corrected for the finite cutoff.", "caveats": ["This zinc-blende CuF rests on an early report, and its existence is doubted."]}, "values": {"volume_Å3_per_atom": 13.99, "density_g_per_cm3": 4.9, "formation_energy_eV_per_atom": -0.862, "band_gap_eV": 0.0, "magnetic_order": "none"}, "structure": {"cell": {"a": 4.819}, "sites": [["Cu", "4a", 0, 0, 0], ["F", "4c", 0.25, 0.25, 0.25]], "relaxed_in": "vdW-DF3-opt2", "starting_structure": "a calculated one from the Materials Project", "before_relaxation": {"space_group": "F-43m", "cell": {"a": 4.847}, "sites": [["Cu", "4a", 0, 0, 0], ["F", "4c", 0.25, 0.25, 0.25]]}}, "notes_on_the_results": {"notes": ["Relaxed CuF: space group F-43m, 2 atoms in the primitive cell, 13.99 Å³ per atom, 4.90 g/cm³", "Neighbours: Cu has 4 F at 2.09 Å [CuF₄ tetrahedron]. F has 4 Cu at 2.09 Å. The shortest Cu–Cu distance is 3.41 Å.", "Formation energy: −0.862 eV per atom, from fcc Cu (space group Fm-3m) and F₂ molecules.", "Magnetism: no moments. No lower state came from starting with parallel or opposed spins. The first, coarse run had moments, which died in the relaxation.", "Band gap (vdW-DF3-opt2): none, so it is a metal. The density of states at the Fermi level, averaged over about 0.1 eV, is 0.78 per eV per atom."]}, "run_times": {"this_calculation": ["The learned potential PET-MAD, first guess at the structure, which DFT may not use (2 atoms): 13 s on 4 vCPUs (Intel Xeon).", "VASP, vdW-DF3-opt2 single point, 5 runs (light settings): from 8 s (2 atoms, 8×8×8 k-mesh) to 31 s (4 atoms, 256 k-points, spin-polarised) on 16 vCPUs, summing to 89 s.", "The learned potential PET-OMat, finite-difference Hessian to precondition DFT's relaxation, 3 runs (2 atoms): 10 to 12 s each on 4 vCPUs (Intel Xeon), summing to 32 s.", "VASP, vdW-DF3-opt2 relaxation, 3 runs (2 atoms, 3 steps): from 29 s (16×16×16 k-mesh) to 99 s (12×12×12 k-mesh, spin-polarised) on 16 vCPUs (AMD EPYC), summing to 2.9 min.", "VASP, vdW-DF3-opt2 single point with band energies (2 atoms, 12×12×12 k-mesh, bands at 145 k-points): 18 s on 16 vCPUs (AMD EPYC).", "Together these used 78 vCPU-minutes."]}}